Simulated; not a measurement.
{"formula": "Pb4FeSb6S14", "space_group": "P2_1/c", "property": "relaxed structure and formation energy", "method": {"name": "r²SCAN", "program": "dft", "known_error": "On compounds other than oxides and halides in our tests, it missed measured formation enthalpies by 0.06 eV per atom and volumes by 1.6% on average. Its competing phases and elements may have used any of our builds. Put on one zero, their energies agreed within 0.13 meV per atom in nine of ten, but about one magnetic run in fifty ended in another state."}, "notes": ["The values with spin–orbit coupling rest on a further run, with no atom moved and the spins started along c. All the others leave it out. In our tests on four compounds of Pb, formation energies lay 0.12 eV per atom below measured enthalpies on average without the coupling, and 0.03 below with it.", "The hull is built from a list of measured and predicted phases of these elements, in the same method. Most of those were relaxed by a learned potential and then loosely by DFT, which in a few left the potential's cell as it was.", "In our tests the cohesive energies of 22 transition metals missed by 0.4 eV per atom on average, and a compound carries its elements' errors in proportion.", "Without spin–orbit coupling, which lowers free atoms of Tl, Pb, Bi and Po, the cohesive energy is too high.", "A label such as Pb1 counts that element's sites, in the structure's order.", "Our list of phases has no other structure of this formula, so none was compared.", "r²SCAN's large moments can open a gap in a chalcogenide or pnictide of Fe, Co or Ni that is really a metal, as FeSe is, though a real gap may also be over twice as wide.", "r²SCAN can choose the wrong magnetic order, or give one to a crystal that really has none."], "caution": "Some of these results are doubtful; see the notes after them.", "structure": {"cell": {"a": 4.095, "b": 19.409, "c": 15.75, "beta": 92.14}, "sites": [["Pb", "4e", 0.0403, 0.1387, 0.1792], ["Pb", "4e", 0.0717, 0.2438, 0.4207], ["Fe", "2a", 0, 0, 0], ["Sb", "4e", 0.3544, 0.6611, 0.8751], ["Sb", "4e", 0.3591, 0.5548, 0.1052], ["Sb", "4e", 0.3918, 0.0579, 0.8172], ["S", "4e", 0.0133, 0.6017, 0.5831], ["S", "4e", 0.0303, 0.0083, 0.2844], ["S", "4e", 0.0572, 0.1062, 0.4985], ["S", "4e", 0.1039, 0.2027, 0.7172], ["S", "4e", 0.4107, 0.7304, 0.4538], ["S", "4e", 0.4382, 0.6617, 0.1869], ["S", "4e", 0.4726, 0.5449, 0.4064]], "relaxed_in": "r²SCAN", "before_relaxation": {"source": "a measured one from the Crystallography Open Database", "space_group": "P2_1/c", "cell": {"a": 4.024, "b": 19.074, "c": 15.737, "beta": 91.89}, "sites": [["Pb", "4e", 0.0362, 0.1406, 0.1823], ["Pb", "4e", 0.0585, 0.2398, 0.4253], ["Fe", "2a", 0, 0, 0], ["Sb", "4e", 0.3814, 0.6591, 0.87], ["Sb", "4e", 0.3819, 0.5488, 0.1042], ["Sb", "4e", 0.4109, 0.0633, 0.8198], ["S", "4e", 0.0126, 0.6063, 0.5812], ["S", "4e", 0.031, 0.0038, 0.2859], ["S", "4e", 0.0452, 0.1021, 0.503], ["S", "4e", 0.077, 0.2036, 0.7243], ["S", "4e", 0.4301, 0.7309, 0.4479], ["S", "4e", 0.4492, 0.6591, 0.1826], ["S", "4e", 0.4767, 0.5437, 0.4042]]}}, "values": {"formation_energy_eV_per_atom": -0.442, "energy_above_hull_meV_per_atom": 14, "cohesive_energy_eV_per_atom": 3.34, "band_gap_eV": 0.63, "gap_is_direct": false, "least_direct_gap_eV": 0.9, "density_g_per_cm3": 5.48, "volume_Å3_per_atom": 25.02, "magnetic_order": "antiferromagnetic", "kind_of_order_is_decided_in_this_method": false, "net_moment_μB_per_formula_unit": 0.0, "formation_energy_with_spin_orbit_eV_per_atom": -0.394, "band_gap_with_spin_orbit_eV": 0.59, "dimensions_of_bonding": 3, "is_polar": false, "nearest_neighbours_Å": {"Fe–S": 2.37, "Sb–S": 2.45, "Pb–S": 2.89}, "neighbours": {"Pb1": "7 S at 2.97 to 3.27 Å [1 more S at 3.60 Å]", "Pb2": "7 S at 2.89 to 3.38 Å", "Fe": "6 S (2 at 2.37, 2 at 2.63 and 2 at 2.71 Å) [FeS₆ octahedron, uneven bonds, angles 80 to 100°]", "Sb1": "5 S (2 at 2.45 to 2.47, 2 at 2.82 to 2.86 and 1 at 3.25 Å, the nearest two 94° apart) [1 more S at 3.80 Å]", "Sb2 and Sb3": "5 S (3 at 2.46 to 2.64 and 2 at 2.97 to 3.18 Å) [more S from 3.41 Å]", "S1": "1 Fe at 2.37 Å, 2 Sb at 2.48 and 2.97 Å and 1 Pb at 3.02 Å", "S2": "4 Sb (2 at 2.57 to 2.64 and 2 at 3.13 to 3.18 Å, the nearest two 100° apart) and 1 Pb at 3.03 Å", "S3": "4 Sb (1 at 2.52 and 3 at 2.86 to 3.25 Å) and 1 Pb at 2.94 Å", "S4": "2 Sb at 2.47 and 2.82 Å (101° apart) and 2 Pb at 3.14 and 3.38 Å", "S5": "1 Sb at 2.45 Å and 3 Pb (2 at 2.89 and 1 at 3.27 Å)", "S6": "1 Sb at 2.46 Å and 4 Pb at 2.97 to 3.11 Å", "S7": "1 Sb at 2.46 Å, 2 Fe at 2.63 and 2.71 Å and 2 Pb at 3.05 Å"}, "shortest_distances_of_other_pairs_Å": {"Fe–Sb": 3.53, "Sb–Sb": 3.81, "Pb–Fe": 3.9}, "lowest_mixture_of_other_formulas": [{"formula": "Pb5Sb8S17", "space_group": "C2/c", "share_of_atoms": 0.769, "formation_energy_eV_per_atom": -0.441, "structure_is_from": "the Materials Project"}, {"formula": "Pb9Sb8S21", "space_group": "C2/c", "share_of_atoms": 0.135, "formation_energy_eV_per_atom": -0.49, "structure_is_from": "the Materials Project"}, {"formula": "Fe4S5", "space_group": "P4/n", "share_of_atoms": 0.09, "formation_energy_eV_per_atom": -0.563, "structure_is_from": "Alexandria"}, {"formula": "Sb", "share_of_atoms": 0.007}], "energy_above_that_mixture_meV_per_atom": 14}, "measured": ["Measured at an unlisted temperature: a = 4.024 Å, b = 19.074 Å, c = 15.737 Å and β = 91.89° (Léone et al., Solid State Sciences, 2003; COD 9012800). The relaxed volume is 3.6% larger. In the measured cell, the relaxed fractional coordinates put every atom within 0.16 Å of its measured place.", "Measured: density 5.76 g/cm³ (jamesonite, calculated from X-ray cell).", "Measured: density 5.63 g/cm³ (jamesonite, specific gravity).", "Measured: volume 24.27 Å³/atom (296 K, diffraction).", "Measured: volume 23.81 Å³/atom (diffraction)."], "notes_on_the_results": {"notes": ["DFT reaches this structure both by itself and after a learned potential has taken the relaxation's first steps. No distortion of lower symmetry was looked for, except any that an order of spins or orbitals brings, so the crystal may be unstable against one.", "Through its 7 S, Pb1 shares a face with 1 Pb, edges with 2 Pb, 1 Fe and 5 Sb, and corners with 4 Pb, 2 Fe and 1 Sb. Through its 7 S, Pb2 shares a face with 1 Pb, edges with 2 Pb and 4 Sb, and corners with 4 Pb, 1 Fe and 4 Sb. Through its 6 S, Fe shares edges with 2 Pb, 2 Fe and 4 Sb, and corners with 6 Pb. Through its 5 S, Sb1 shares edges with 3 Pb and 3 Sb, and corners with 3 Pb and 2 Sb (Sb–S–Sb 166 to 174°). Through its 5 S, Sb2 shares edges with 4 Pb and 4 Sb, and corners with 4 Sb (Sb–S–Sb 166 to 174°). Through its 5 S, Sb3 shares edges with 2 Pb, 2 Fe and 3 Sb, and corners with 2 Pb and 2 Sb (Sb–S–Sb 166 to 168°).", "The formation energy is relative to fcc Pb, ferromagnetic bcc Fe, rhombohedral Sb and orthorhombic S₈.", "The relaxed crystal is itself among the listed phases, one from the Materials Project, and the Materials Project or the COD lists a sample in its space group.", "The magnetic order is undecided, since the lowest states are too close to rank with confidence.", "The band gap is indirect, from a point near k = (0.28, 0.08, −0.17) to Γ. The least direct gap lies at Γ. Here k is in the reciprocal axes of the conventional cell."]}, "run_times": {"relaxation_and_ground_state": ["The learned potential PET-OMat, first guess at the structure, which DFT may not use (50 atoms): 16 s on 4 vCPUs (AMD EPYC).", "r²SCAN single point, 14 runs: from 12 s (50 atoms, 10 k-points, light settings) to 3.9 min (50 atoms, 48 k-points, spin-polarised) on 16 vCPUs, summing to 12 min.", "r²SCAN relaxation, 4 runs (50 atoms, spin-polarised): from 84 s (40 k-points, 2 steps) to 5.5 min (16 k-points, 11 steps) on 16 vCPUs, summing to 13 min.", "r²SCAN single point with band energies, 2 runs (50 atoms, 40 k-points, spin-polarised): 2.9 min (bands at 22 k-points) and 7.0 min (bands at 87 k-points) on 16 vCPUs.", "r²SCAN single point with band energies (50 atoms, 10 k-points, bands at 18 k-points, spin-polarised): 51 s on 16 vCPUs (AMD EPYC).", "r²SCAN+SOC single point with band energies, with its SCF unconverged (50 atoms, 10 k-points, bands at 18 k-points): 63 min on 16 vCPUs (AMD EPYC).", "r²SCAN+SOC single point with band energies (50 atoms, 10 k-points, bands at 18 k-points): 36 min on 16 vCPUs (AMD EPYC).", "Together these used 36 vCPU-hours."]}}